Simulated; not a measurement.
{"formula": "Sr2RuGa3", "space_group": "P6_3/mmc", "property": "relaxed structure and formation energy", "method": {"name": "r²SCAN", "program": "dft", "known_error": "On alloys and other crystals with few anions or none in our tests, it missed measured formation enthalpies by 0.05 eV per atom and volumes by 1.5% on average. Its competing phases and elements may have used any of our builds. Put on one zero, their energies agreed within 0.13 meV per atom in nine of ten, but about one magnetic run in fifty ended in another state."}, "notes": ["A learned potential took the relaxation's first steps, and DFT finished it. No distortion of lower symmetry was looked for, except any that an order of spins or orbitals brings, so the crystal may be unstable against one.", "The hull is built from a list of measured and predicted phases of these elements, in the same method. Most of those were relaxed by a learned potential and then loosely by DFT, which in a few left the potential's cell as it was.", "In our tests the cohesive energies of 22 transition metals missed by 0.4 eV per atom on average, and a compound carries its elements' errors in proportion.", "The states at the Fermi level are averaged over about 0.1 eV.", "The formation energy is relative to fcc Sr (ferromagnetic in r²SCAN, unlike the real metal; the moments lower that metal by about 8 meV per Sr atom), hcp Ru and α-Ga.", "Our list of phases has no other structure of this formula, so none was compared."], "structure": {"cell": {"a": 5.85, "c": 8.76}, "sites": [["Sr", "4f", "1/3", "2/3", 0.0485], ["Ru", "2a", 0, 0, 0], ["Ga", "6h", 0.8502, 0.7004, 0.25]], "relaxed_in": "r²SCAN", "before_relaxation": {"source": "a calculated one from the Alexandria database", "space_group": "P6_3/mmc", "cell": {"a": 5.852, "c": 8.88}, "sites": [["Sr", "4f", "1/3", "2/3", 0.0488], ["Ru", "2a", 0, 0, 0], ["Ga", "6h", 0.8475, 0.695, 0.25]]}}, "values": {"formation_energy_eV_per_atom": -0.406, "energy_above_hull_meV_per_atom": 63, "cohesive_energy_eV_per_atom": 3.47, "band_gap_eV": 0.0, "states_at_fermi_level_per_eV_per_atom": 0.54, "unenhanced_sommerfeld_coefficient_mJ_per_K2_per_mol_of_atoms": 1.27, "density_g_per_cm3": 6.21, "volume_Å3_per_atom": 21.63, "magnetic_order": "none", "dimensions_of_bonding": 3, "is_polar": false, "nearest_neighbours_Å": {"Ga–Ga": 2.63, "Ru–Ga": 2.66, "Sr–Ga": 3.21}, "neighbours": {"Sr": "9 Ga (3 at 3.21 and 6 at 3.42 Å), 3 Ru at 3.40 Å and 4 Sr (3 at 3.48 and 1 at 3.53 Å)", "Ru": "6 Ga at 2.66 Å and 6 Sr at 3.40 Å [icosahedron]", "Ga": "4 Ga (2 at 2.63 and 2 at 3.22 Å), 2 Ru at 2.66 Å and 6 Sr (2 at 3.21 and 4 at 3.42 Å) [icosahedron]"}, "lowest_mixture_of_other_formulas": [{"formula": "SrGa2", "space_group": "P6/mmm", "share_of_atoms": 0.556, "formation_energy_eV_per_atom": -0.602, "structure_is_from": "the Materials Project"}, {"formula": "Sr8Ga7", "space_group": "P2_13", "share_of_atoms": 0.278, "formation_energy_eV_per_atom": -0.481, "structure_is_from": "the Materials Project"}, {"formula": "Ru", "share_of_atoms": 0.167}], "energy_above_that_mixture_meV_per_atom": 63}, "notes_on_the_results": {"notes": ["No lower state came from starting with parallel or opposed spins."]}, "run_times": {"relaxation_and_ground_state": ["The learned potential PET-MAD, first guess at the structure, which DFT may not use (12 atoms): 15 s on 4 vCPUs (AMD EPYC).", "r²SCAN single point, 6 runs (12 atoms): from 10 s (144 k-points, light settings) to 20 s (486 k-points) on 4 vCPUs (AMD EPYC), summing to 92 s.", "r²SCAN single point, 3 runs (24 atoms, 72 k-points, spin-polarised, light settings): 14 to 16 s each on 16 vCPUs (AMD EPYC), summing to 45 s.", "r²SCAN relaxation (12 atoms, 245 k-points, 5 steps): 10 s on 16 vCPUs (AMD EPYC).", "r²SCAN single point with band energies (12 atoms, 245 k-points, bands at 100 k-points): 14 s on 16 vCPUs (AMD EPYC).", "Together these used 26 vCPU-minutes."]}}